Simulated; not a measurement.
{"formula": "PdTiO4", "space_group": "I4_1md", "property": "point defect", "of": {"defect": "C on O's site", "site": ["O", "8b", 0, 0.306, 0.99]}, "method": {"name": "r²SCAN supercell at one k-point, searched from several starting structures in PBEsol, corrected for its size, and set against HSE06's band edges", "program": "VASP 6.6.1, with our DFT code for the band edges and the permittivity, and pydefect 0.10.1 for the correction", "known_error": "Twenty-four acceptors' levels were 0.26 eV from measured ones on average, and mostly too deep; formation energies were 0.5 eV off for Schottky and Frenkel pairs, nearly all in halides, and a like calculation of neutral oxygen vacancies was 0.8 eV off."}, "notes": ["Charges from 0 to −2 were calculated, in a supercell of 96 atoms whose images lie 11.0 Å apart. There, at one mean-value k-point, away from Γ, VASP relaxed nine defect structures with PBEsol, and then, with r²SCAN, the best at each charge that the defect held. A relaxation stops, often at its first step in the second functional, once it is predicted to gain under 4 meV more in the first or 8 meV in the second, and that gain is counted. One that runs out of steps may have up to 50 meV left. The size correction (after Kumagai and Oba) uses a static permittivity of 30 to 51 by axis. Of two sites it is on the one that is lowest at a charge of −2, by 2.02 eV in PBEsol. Its other charges were started only there, and on another site its levels may differ.", "Only the nearest neighbours are listed, so longer bonds may be left out."], "caution": "Some of these results are doubtful; see the notes after them.", "structure": {"cell": {"a": 6.477, "c": 6.044}, "sites": [["Pd", "4a", 0, 0, 0], ["Ti", "4a", 0, 0, 0.4919], ["O", "8b", 0, 0.305, 0.5038], ["O", "8b", 0, 0.306, 0.99]], "relaxed_in": "r²SCAN", "starting_structure": "a calculated one from the Alexandria database"}, "values": {"host_band_gap_eV": 2.16, "stable_charges": [0], "further_charges_may_be_stable": true, "transition_levels": [], "formation_energy_with_fermi_level_at_valence_band_top_eV": {"0": 8.3}, "formation_energy_with_fermi_level_in_mid_gap_eV": 8.3, "growth_for_these_energies": {"chemical_potentials_from_elements_at_0_K_eV": {"C": -3.81, "O": -0.14}, "in_equilibrium_with": ["the phases into which the crystal would decompose, in its place", "solid PdO₂ (structure by analogy)", "solid CO₂ from the Materials Project", "solid Pd₂O₃ from OQMD"]}}, "ground_state": {"method": "r²SCAN", "program": "our DFT code", "energy_above_hull_meV_per_atom": 27, "magnetic_order": "none"}, "notes_on_the_results": {"notes": ["Aligned by the mean electrostatic potential, HSE06's valence-band top lies 0.95 eV below r²SCAN's, and its conduction-band bottom 0.40 eV above r²SCAN's, whose gap is 0.81 eV with the supercell's settings. Unless it is said below, a deep level stays put while those edges move, so its depth changes by that edge's shift.", "The defect is neutral at every Fermi level, with no level in the gap.", "At a charge of 0, it has 2 Pd at 1.86 to 1.92 Å and 1 Ti at 2.25 Å, where O had 1 Ti at 1.96 Å and 2 Pd at 1.98 to 2.01 Å.", "By these energies the crystal can't form from O₂ at 1000 K and 1 bar (−1.10 eV for O), so, of the growths that its competing phases allow, the one that needs the least of that gas is taken, whether or not it is the best. These energies put the crystal 27 meV per atom above its competing phases of other formulas, which is within the functional's error, so it is taken as level with them, which narrows the chemical potentials' range or fixes them.", "No run was made at a positive charge, since the search stops where PBEsol shows no level of the defect's own for more holes, so such a state isn't ruled out.", "The remaining notes are on the crystal's structure and ground state.", "In our tests on compounds of Rh, Ir, Pd, Pt or Au with oxygen or a halogen, so narrow a gap in r²SCAN was typically 45 to 65% narrower than HSE06's, which may itself be too wide."]}, "run_times": {"this_property": ["Our DFT code, r²SCAN single point (12 atoms, 72 k-points): 9 s on 4 vCPUs (Intel Xeon).", "Our DFT code, HSE06 single point with band energies (12 atoms, 5×5×5 k-mesh, bands at 5 k-points): 54 s on 16 vCPUs (Intel Xeon).", "Our DFT code, r²SCAN single point with band energies (12 atoms, 192 k-points, bands at 4 k-points): 11 s on 4 vCPUs (Intel Xeon).", "Our DFT code, r²SCAN DFPT Γ-point phonons, permittivity and Born charges with their ground state (12 atoms, 192 k-points, further k-points of its own for the field's response): 56 s on 16 vCPUs (Intel Xeon).", "pydefect, finite-size charge corrections, 6 runs: 2 s each on 4 vCPUs (Intel Xeon), summing to 12 s.", "Its runs, timed or not, include those on the perfect crystal, and any on an element, but not those behind its hull of competing phases."]}}